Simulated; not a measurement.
{"series": "Selective deposition: a molecule's loss from a layer of butanal on each surface, by H₂O [water]", "what_changes": "the surface", "about": "These values are gathered from the members' own records, and the series may have further members that aren't given here. A pair of members is compared in the methods that have both. The methods disagree on it if two put it in opposite orders, each by more than any stated margin, and it's otherwise too close to tell if one is within that margin. Signs are counted likewise. A percentage is null where the mean size is within the margin. Agreement between methods doesn't show that they're right.", "quantities": [{"quantity": "the energy of the fastest reaction's top, from the reactants, in eV", "methods_and_checks": ["Each member is the first loss from one small, full layer, of a molecule from its better-held half (or of the nearest pairs, for a disulfide). A molecule's going back as it came is left out of the losses by heat. Which sorts were searched depends on what lies near those molecules, such as a proton of the face's, so a difference between members may be their packings' doing. A lower path, or another reaction altogether, may exist. Plane-wave PAW DFT on slabs in the DFT code. Learned potentials proposed the structures, r²SCAN+rVV10 converged them, and any other method is a single point on those. Energies have no zero-point terms. The fastest of the searched reactions is taken for each member, by transition-state theory at 250 °C and 10 Pa, so its sort can change along the series. No rate can exceed the gas's collisions with a site. A star marks what is bound to the surface, and an amorphous face is one small patch, whose sites may not be typical. A product can fall back until its by-product leaves, or until a further step uses it up, which is assumed to take a second. An H atom that splits off an arriving molecule on a metal is assumed not to return. This method's transition states missed our check against measurements: r²SCAN+rVV10 put 18 of 19, mostly of small molecules on silicon and metals, lower against the gas than experiments do, and was off by 0.38 eV on average (76% of their mean size, or 3.7 decades in a rate at 250 °C), and rev-vdW-DF2 by 0.30 eV (59%). A second check judged r²SCAN+rVV10's mean errors by pass marks that we fixed beforehand. Its measurements are mostly of small molecules, and its desorptions mostly of weakly bound ones, near 200 K. The 55 free-energy barriers to desorption from metals were 22% off, mostly too high, which passes, but is no better than guessing one value for all (rev-vdW-DF2 was 30% off, mostly too low, and misses). Without Au and Ag r²SCAN+rVV10's error is 32%, which would miss. The 31 on bare oxides and graphite were 18% off, which passes (rev-vdW-DF2 was 29% off, and misses). The 20 prefactors of desorption were 1.5 decades off, mostly too high, which only just passes, but is no better than guessing one value for all. The 16 free-energy barriers to a first reaction on metals were 26% off, mostly too low, which misses (rev-vdW-DF2 was 26% off, mostly too low, and misses). The 14 free-energy barriers to a layer's decomposition on metals were 51% off, mostly too high, which misses, and is no better than guessing one value for all (rev-vdW-DF2 was 50% off, and misses). The worst was four times too high, in a perfect layer that left its fragments no free site, and 3 more layers gave no value. The 10 chances that a precursor reacts at a collision were 4.2 decades off, too high in 8, which misses, and is no better than guessing one value for all (rev-vdW-DF2 was 4.0 decades off, too high in 8, and misses). About half of those references are our estimates from the dose that saturates a face, whereas the calculation is for its best site. The 12 chances that H₂ or CH₄ reacts at a collision with a metal were 1.6 decades off, too high in 12, which passes (rev-vdW-DF2 was 1.0 decades off, too high in 10, and passes). The 43 full layers' densities were 27% off, which misses. On metals the outcome was right for 42 of 43 molecules that react on heating, and 18 of 27 that leave whole, which misses. Another 5 of its slowest cases hadn't ended. No rate was checked for a precursor of Mo, Ru or Hf, on a native oxide, or for any precursor on a layer. These are calculated steps on ideal slabs, and no forecast of whether or where a film grows, even where the methods agree. A rule that we built on such steps called 22 of 50 published cases of selective deposition rightly (44%), where always saying “no selectivity” gets 25."], "members": [{"member": "bare C54-TiSi₂(001)", "note": "C₄H₇O* + H₂O → butanal + OH*. One of its bonds parts where no saddle was located, so its saddle is that of another stage. In r²SCAN+rVV10 its products lie 0.72 eV above that top, which can matter more to its rate. The layer is crowded, in that its weakest molecule gains 0.9 eV less than a lone one in r²SCAN+rVV10. Any one molecule's loss can relieve that, so a fast loss may only thin the layer. ", "r²SCAN+rVV10": -0.36, "rev-vdW-DF2": -0.31, "optB88-vdW": -0.38}, {"member": "bare Co(0001)", "note": "C₄H₇O* + H₂O → butanal + OH*. A stretch of its way has no located saddle, and a higher one may lie there. Its cell is the wider one. The layer is crowded, in that its weakest molecule gains 0.4 eV less than a lone one in r²SCAN+rVV10. Any one molecule's loss can relieve that, so a fast loss may only thin the layer.", "r²SCAN+rVV10": 1.26, "rev-vdW-DF2": 1.33, "optB88-vdW": 1.34}, {"member": "bare Mo(110)", "note": "C₄H₇O* + H₂O → butanal + OH*. A stretch of its way has no located saddle, and a higher one may lie there. Its cell is the wider one. The layer is crowded, in that its weakest molecule gains 1.8 eV less than a lone one in r²SCAN+rVV10. Any one molecule's loss can relieve that, so a fast loss may only thin the layer. ", "r²SCAN+rVV10": 0.41, "rev-vdW-DF2": 0.52, "optB88-vdW": 0.53}, {"member": "bare TiN(100)", "note": "C₄H₇O* + H₂O → butanal + OH*. Bonds other than its own changed too, and the energies include that. In r²SCAN+rVV10 its products lie 0.43 eV above that top, which can matter more to its rate. Its cell is the wider one. The face has rearranged under the bound molecule, in that 1 of its Ti–C bonds parted. The binding includes that, and no barrier to it was searched for. The layer is crowded, in that its weakest molecule gains 0.4 eV less than a lone one in r²SCAN+rVV10. Any one molecule's loss can relieve that, so a fast loss may only thin the layer. At the end of the path of C₄H₇O* + H₂O → butanal + OH*, what should leave has bonded to the rest of the co-reactant. So that state isn't the equation's products, and no energy is given for those on the surface. ", "r²SCAN+rVV10": -0.37, "rev-vdW-DF2": -0.31, "optB88-vdW": -0.38}, {"member": "bare W(110)", "note": "C₄H₇O* + H₂O → butanal + OH*. A stretch of its way has no located saddle, and a higher one may lie there. In r²SCAN+rVV10 its products lie 0.36 eV above that top, which can matter more to its rate. Its cell is the wider one. The layer is crowded, in that its weakest molecule gains 0.4 eV less than a lone one in r²SCAN+rVV10. Any one molecule's loss can relieve that, so a fast loss may only thin the layer. ", "r²SCAN+rVV10": 0.64, "rev-vdW-DF2": 0.76, "optB88-vdW": 0.74}]}, {"quantity": "the fastest reaction's barrier from the bound molecule, in eV", "methods_and_checks": ["Each member is the first loss from one small, full layer, of a molecule from its better-held half (or of the nearest pairs, for a disulfide). A molecule's going back as it came is left out of the losses by heat. Which sorts were searched depends on what lies near those molecules, such as a proton of the face's, so a difference between members may be their packings' doing. A lower path, or another reaction altogether, may exist. Plane-wave PAW DFT on slabs in the DFT code. Learned potentials proposed the structures, r²SCAN+rVV10 converged them, and any other method is a single point on those. Energies have no zero-point terms. The fastest of the searched reactions is taken for each member, by transition-state theory at 250 °C and 10 Pa, so its sort can change along the series. No rate can exceed the gas's collisions with a site. A star marks what is bound to the surface, and an amorphous face is one small patch, whose sites may not be typical. A product can fall back until its by-product leaves, or until a further step uses it up, which is assumed to take a second. An H atom that splits off an arriving molecule on a metal is assumed not to return. This method's transition states missed our check against measurements: r²SCAN+rVV10 put 18 of 19, mostly of small molecules on silicon and metals, lower against the gas than experiments do, and was off by 0.38 eV on average (76% of their mean size, or 3.7 decades in a rate at 250 °C), and rev-vdW-DF2 by 0.30 eV (59%). A second check judged r²SCAN+rVV10's mean errors by pass marks that we fixed beforehand. Its measurements are mostly of small molecules, and its desorptions mostly of weakly bound ones, near 200 K. The 55 free-energy barriers to desorption from metals were 22% off, mostly too high, which passes, but is no better than guessing one value for all (rev-vdW-DF2 was 30% off, mostly too low, and misses). Without Au and Ag r²SCAN+rVV10's error is 32%, which would miss. The 31 on bare oxides and graphite were 18% off, which passes (rev-vdW-DF2 was 29% off, and misses). The 20 prefactors of desorption were 1.5 decades off, mostly too high, which only just passes, but is no better than guessing one value for all. The 16 free-energy barriers to a first reaction on metals were 26% off, mostly too low, which misses (rev-vdW-DF2 was 26% off, mostly too low, and misses). The 14 free-energy barriers to a layer's decomposition on metals were 51% off, mostly too high, which misses, and is no better than guessing one value for all (rev-vdW-DF2 was 50% off, and misses). The worst was four times too high, in a perfect layer that left its fragments no free site, and 3 more layers gave no value. The 10 chances that a precursor reacts at a collision were 4.2 decades off, too high in 8, which misses, and is no better than guessing one value for all (rev-vdW-DF2 was 4.0 decades off, too high in 8, and misses). About half of those references are our estimates from the dose that saturates a face, whereas the calculation is for its best site. The 12 chances that H₂ or CH₄ reacts at a collision with a metal were 1.6 decades off, too high in 12, which passes (rev-vdW-DF2 was 1.0 decades off, too high in 10, and passes). The 43 full layers' densities were 27% off, which misses. On metals the outcome was right for 42 of 43 molecules that react on heating, and 18 of 27 that leave whole, which misses. Another 5 of its slowest cases hadn't ended. No rate was checked for a precursor of Mo, Ru or Hf, on a native oxide, or for any precursor on a layer. These are calculated steps on ideal slabs, and no forecast of whether or where a film grows, even where the methods agree. A rule that we built on such steps called 22 of 50 published cases of selective deposition rightly (44%), where always saying “no selectivity” gets 25."], "members": [{"member": "bare C54-TiSi₂(001)", "note": "C₄H₇O* + H₂O → butanal + OH*. One of its bonds parts where no saddle was located, so its saddle is that of another stage. In r²SCAN+rVV10 its products lie 0.72 eV above that top, which can matter more to its rate. The layer is crowded, in that its weakest molecule gains 0.9 eV less than a lone one in r²SCAN+rVV10. Any one molecule's loss can relieve that, so a fast loss may only thin the layer. ", "r²SCAN+rVV10": 0.16, "rev-vdW-DF2": 0.16, "optB88-vdW": 0.14}, {"member": "bare Mo(110)", "note": "C₄H₇O* + H₂O → butanal + OH*. A stretch of its way has no located saddle, and a higher one may lie there. Its cell is the wider one. The layer is crowded, in that its weakest molecule gains 1.8 eV less than a lone one in r²SCAN+rVV10. Any one molecule's loss can relieve that, so a fast loss may only thin the layer. ", "r²SCAN+rVV10": 0.62, "rev-vdW-DF2": 0.6, "optB88-vdW": 0.67}, {"member": "bare TiN(100)", "note": "C₄H₇O* + H₂O → butanal + OH*. Bonds other than its own changed too, and the energies include that. In r²SCAN+rVV10 its products lie 0.43 eV above that top, which can matter more to its rate. Its cell is the wider one. The face has rearranged under the bound molecule, in that 1 of its Ti–C bonds parted. The binding includes that, and no barrier to it was searched for. The layer is crowded, in that its weakest molecule gains 0.4 eV less than a lone one in r²SCAN+rVV10. Any one molecule's loss can relieve that, so a fast loss may only thin the layer. At the end of the path of C₄H₇O* + H₂O → butanal + OH*, what should leave has bonded to the rest of the co-reactant. So that state isn't the equation's products, and no energy is given for those on the surface. ", "r²SCAN+rVV10": 0.73, "rev-vdW-DF2": 0.69, "optB88-vdW": 0.71}, {"member": "bare W(110)", "note": "C₄H₇O* + H₂O → butanal + OH*. A stretch of its way has no located saddle, and a higher one may lie there. In r²SCAN+rVV10 its products lie 0.36 eV above that top, which can matter more to its rate. Its cell is the wider one. The layer is crowded, in that its weakest molecule gains 0.4 eV less than a lone one in r²SCAN+rVV10. Any one molecule's loss can relieve that, so a fast loss may only thin the layer. ", "r²SCAN+rVV10": 1.45, "rev-vdW-DF2": 1.39, "optB88-vdW": 1.39}]}, {"quantity": "the fastest reaction's effective free-energy barrier G at 250 °C and 10 Pa, in eV, such that its rate for a site is (kT/h) exp(−G/kT)", "methods_and_checks": ["Each member is the first loss from one small, full layer, of a molecule from its better-held half (or of the nearest pairs, for a disulfide). A molecule's going back as it came is left out of the losses by heat. Which sorts were searched depends on what lies near those molecules, such as a proton of the face's, so a difference between members may be their packings' doing. A lower path, or another reaction altogether, may exist. Plane-wave PAW DFT on slabs in the DFT code. Learned potentials proposed the structures, r²SCAN+rVV10 converged them, and any other method is a single point on those. Energies have no zero-point terms. The fastest of the searched reactions is taken for each member, by transition-state theory at 250 °C and 10 Pa, so its sort can change along the series. No rate can exceed the gas's collisions with a site. A star marks what is bound to the surface, and an amorphous face is one small patch, whose sites may not be typical. A product can fall back until its by-product leaves, or until a further step uses it up, which is assumed to take a second. An H atom that splits off an arriving molecule on a metal is assumed not to return. This method's transition states missed our check against measurements: r²SCAN+rVV10 put 18 of 19, mostly of small molecules on silicon and metals, lower against the gas than experiments do, and was off by 0.38 eV on average (76% of their mean size, or 3.7 decades in a rate at 250 °C), and rev-vdW-DF2 by 0.30 eV (59%). A second check judged r²SCAN+rVV10's mean errors by pass marks that we fixed beforehand. Its measurements are mostly of small molecules, and its desorptions mostly of weakly bound ones, near 200 K. The 55 free-energy barriers to desorption from metals were 22% off, mostly too high, which passes, but is no better than guessing one value for all (rev-vdW-DF2 was 30% off, mostly too low, and misses). Without Au and Ag r²SCAN+rVV10's error is 32%, which would miss. The 31 on bare oxides and graphite were 18% off, which passes (rev-vdW-DF2 was 29% off, and misses). The 20 prefactors of desorption were 1.5 decades off, mostly too high, which only just passes, but is no better than guessing one value for all. The 16 free-energy barriers to a first reaction on metals were 26% off, mostly too low, which misses (rev-vdW-DF2 was 26% off, mostly too low, and misses). The 14 free-energy barriers to a layer's decomposition on metals were 51% off, mostly too high, which misses, and is no better than guessing one value for all (rev-vdW-DF2 was 50% off, and misses). The worst was four times too high, in a perfect layer that left its fragments no free site, and 3 more layers gave no value. The 10 chances that a precursor reacts at a collision were 4.2 decades off, too high in 8, which misses, and is no better than guessing one value for all (rev-vdW-DF2 was 4.0 decades off, too high in 8, and misses). About half of those references are our estimates from the dose that saturates a face, whereas the calculation is for its best site. The 12 chances that H₂ or CH₄ reacts at a collision with a metal were 1.6 decades off, too high in 12, which passes (rev-vdW-DF2 was 1.0 decades off, too high in 10, and passes). The 43 full layers' densities were 27% off, which misses. On metals the outcome was right for 42 of 43 molecules that react on heating, and 18 of 27 that leave whole, which misses. Another 5 of its slowest cases hadn't ended. No rate was checked for a precursor of Mo, Ru or Hf, on a native oxide, or for any precursor on a layer. These are calculated steps on ideal slabs, and no forecast of whether or where a film grows, even where the methods agree. A rule that we built on such steps called 22 of 50 published cases of selective deposition rightly (44%), where always saying “no selectivity” gets 25."], "members": [{"member": "bare C54-TiSi₂(001)", "note": "C₄H₇O* + H₂O → butanal + OH*. One of its bonds parts where no saddle was located, so its saddle is that of another stage. In r²SCAN+rVV10 its products lie 0.72 eV above that top, which can matter more to its rate. In r²SCAN+rVV10 that rate is 10^0.6 s⁻¹. The layer is crowded, in that its weakest molecule gains 0.9 eV less than a lone one in r²SCAN+rVV10. Any one molecule's loss can relieve that, so a fast loss may only thin the layer. ", "r²SCAN+rVV10": 1.29, "rev-vdW-DF2": 1.17, "optB88-vdW": 1.32}, {"member": "bare Co(0001)", "note": "C₄H₇O* + H₂O → butanal + OH*. A stretch of its way has no located saddle, and a higher one may lie there. In r²SCAN+rVV10 that rate is 10^-10.9 s⁻¹. Its cell is the wider one. The layer is crowded, in that its weakest molecule gains 0.4 eV less than a lone one in r²SCAN+rVV10. Any one molecule's loss can relieve that, so a fast loss may only thin the layer.", "r²SCAN+rVV10": 2.48, "rev-vdW-DF2": 2.55, "optB88-vdW": 2.56}, {"member": "bare Mo(110)", "note": "C₄H₇O* + H₂O → butanal + OH*. A stretch of its way has no located saddle, and a higher one may lie there. In r²SCAN+rVV10 that rate is 10^-2.9 s⁻¹. Its cell is the wider one. The layer is crowded, in that its weakest molecule gains 1.8 eV less than a lone one in r²SCAN+rVV10. Any one molecule's loss can relieve that, so a fast loss may only thin the layer. ", "r²SCAN+rVV10": 1.65, "rev-vdW-DF2": 1.76, "optB88-vdW": 1.77}, {"member": "bare TiN(100)", "note": "C₄H₇O* + H₂O → butanal + OH*. Bonds other than its own changed too, and the energies include that. In r²SCAN+rVV10 its products lie 0.43 eV above that top, which can matter more to its rate. In r²SCAN+rVV10 that rate is 10^4.6 s⁻¹. Its cell is the wider one. The face has rearranged under the bound molecule, in that 1 of its Ti–C bonds parted. The binding includes that, and no barrier to it was searched for. The layer is crowded, in that its weakest molecule gains 0.4 eV less than a lone one in r²SCAN+rVV10. Any one molecule's loss can relieve that, so a fast loss may only thin the layer. At the end of the path of C₄H₇O* + H₂O → butanal + OH*, what should leave has bonded to the rest of the co-reactant. So that state isn't the equation's products, and no energy is given for those on the surface. ", "r²SCAN+rVV10": 0.87, "rev-vdW-DF2": 0.89, "optB88-vdW": 0.87}, {"member": "bare W(110)", "note": "C₄H₇O* + H₂O → butanal + OH*. A stretch of its way has no located saddle, and a higher one may lie there. In r²SCAN+rVV10 its products lie 0.36 eV above that top, which can matter more to its rate. In r²SCAN+rVV10 that rate is 10^-6.0 s⁻¹. Its cell is the wider one. The layer is crowded, in that its weakest molecule gains 0.4 eV less than a lone one in r²SCAN+rVV10. Any one molecule's loss can relieve that, so a fast loss may only thin the layer. ", "r²SCAN+rVV10": 1.97, "rev-vdW-DF2": 2.09, "optB88-vdW": 2.08}]}]}